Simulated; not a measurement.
{"formula": "RbCaCuF6", "space_group": "Imma", "property": "refractive index and optical absorption", "method": {"name": "r²SCAN by independent particles, moved to HSE06's gap, without excitons, local fields, phonons or spin–orbit coupling", "program": "dft", "known_error": "We have no test on magnets, and in our tests on 54 other crystals with direct gaps over 1.2 eV, it missed the refractive index measured below the gap by 3% on average."}, "notes": ["The onsets share the error of HSE06's gap. In our tests on 44 magnetic insulators of 3d metals, HSE06 missed the measured gap, mostly an edge of absorption, by 0.7 eV on average, and was usually too wide.", "Coordinates of k are in the reciprocal axes of the conventional cell.", "The remaining notes are on the crystal's structure and ground state.", "r²SCAN can choose the wrong magnetic order, or give one to a crystal that really has none."], "caution": "Some of these results are doubtful; see the notes after them.", "structure": {"cell": {"a": 7.615, "b": 7.266, "c": 9.894}, "sites": [["Rb", "4e", 0, 0.25, 0.6511], ["Ca", "4c", 0.25, 0.25, 0.25], ["Cu", "4a", 0, 0, 0], ["F", "4e", 0, 0.25, 0.0512], ["F", "4e", 0, 0.25, 0.3609], ["F", "16j", 0.1739, 0.0245, 0.8673]], "relaxed_in": "r²SCAN", "starting_structure": "a calculated one from the Alexandria database"}, "values": {"refractive_index_at_long_wavelengths": 1.58, "electronic_permittivity": 2.49, "refractive_index_at_589_nm": 1.62, "refractive_index_at_589_nm_by_polarisation": {"along a": 1.6, "along b": 1.63, "along c": 1.63}, "birefringence_at_long_wavelengths": 0.024, "birefringence_at_589_nm": 0.036, "abbe_number": 16, "onset_of_direct_absorption_at_1_per_μm_eV": 3.6, "onset_above_band_gap_eV": 0.01, "onset_of_direct_absorption_at_10_per_μm_eV": 4.21, "direct_absorption_at_589_nm_per_μm": 0, "efficiency_of_an_ideal_solar_cell_0.5_μm_thick_by_direct_absorption_percent": 0.8}, "ground_state": {"method": "r²SCAN", "program": "dft", "energy_above_hull_meV_per_atom": 19, "magnetic_order": "antiferromagnetic"}, "notes_on_the_results": {"notes": ["Every transition is moved up by 2.10 eV, which makes the least direct gap 3.60 eV, as in HSE06. That is also its band gap, to within 0.02 eV.", "The transition across r²SCAN's least direct gap, at the zone-boundary point k = (0.5, 0.5, 0), is weak: its Kane energy 2|p|²/m is 0.08 eV, as a mean over polarisations (0.00 along a, 0.00 along b and 0.23 along c). No transition at that point up to 3.0 eV higher has a mean Kane energy of 1 eV.", "Some polarisation reaches 1 per μm at 3.60 eV, but from 3.92 to 4.14 eV none does, and only at 4.21 eV do they all. By axis, it is first reached at 3.62 eV along a, 4.14 eV along b and 3.60 eV along c. In between, the strongest absorption falls back to 0.00 per μm, at 4.04 eV.", "Up to 11 eV, the mean ε₂, smoothed by 0.1 eV, has 6 peaks, of which the lowest in energy and the most prominent are 0.58 at 3.7 eV, 3.4 at 4.3 eV, 1.5 at 5.4 eV and 2.0 at 6.4 eV.", "The shift exceeds the gap that it corrects, so the strength of the absorption near the edge is uncertain. Where that absorption is strong, the index is uncertain too, even at long wavelengths. In a magnet one shift for all transitions is crude, and those within an ion's own shell, which colour many such crystals, are missing.", "A weaker band lies below the main absorption, and the onset at 1 per μm may be either's.", "The remaining notes are on the crystal's structure and ground state.", "Without a U, the gap in r²SCAN of a compound with moments on an open d shell can be several times too narrow."]}, "run_times": {"this_property": ["HSE06 single point with band energies (18 atoms, 3×3×3 k-mesh, bands at 6 k-points, spin-polarised): 52 s on 16 vCPUs (Intel Xeon).", "r²SCAN single point with independent-particle optics (18 atoms, 5×5×5 k-mesh, 148 bands, k·p interpolation between the k-points, spin-polarised): 43 s on 16 vCPUs (Intel Xeon).", "r²SCAN single point with independent-particle optics (18 atoms, 5×5×5 k-mesh, 1 k-point for the optics, 37 empty bands, spin-polarised): 45 s on 16 vCPUs (Intel Xeon).", "Together these used 37 vCPU-minutes."]}}